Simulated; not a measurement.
{"formula": "Ba2CdPoO6", "space_group": "Fm-3m", "property": "orbital make-up of the electronic states", "method": {"name": "r²SCAN, with Löwdin's projections of the states", "program": "our DFT code", "known_error": "In our tests on 61 crystals, our DFT code and VASP agreed within 0.05 eV on a centre and 1 point on a share nine times in ten, but another choice of orbitals often changes a share by 10 to 60% of itself, and typically moves a centre by 0.1 eV, or by 0.3 for an early metal's d and 0.7 for a metal's p."}, "notes": ["Our DFT code projects the states on free atoms' orbitals, made orthogonal by Löwdin's method, and our own script averages over energy, so counts and shares are approximate.", "A shell's centre is the mean energy of the middle 80% of its filled states, over all its element's atoms, and its marks are the means around their 10% and 90% points. Its count includes its share of the bonds, so a formally empty shell has one too.", "What a shell has below the lowest energy that is counted, as in the 2s bands of N, O and F, is left out, so its count can be short.", "In our tests against measurement (in arXiv:1505.05245 and arXiv:2007.11150), r²SCAN put the d states of Zn and Cd 1.6 to 3.2 eV too high.", "Energies are from the valence-band top, and states are counted down to −12 eV, or −17 for Ba 5p and Cd 4d. A shell may have gaps between its marks, so its centre is a mean and needn't be a level. Weight in a distant band can pull a mark far out, and the centre too.", "The shares of the highest filled and the lowest empty state are means over any states that are degenerate with them. Those within 0.3 eV can differ, since a flatter band nearby can outweigh that state.", "The empty d shell of Ba is projected on for the shares, and not for the counts.", "The d shell of Ba is wide enough to take in part of the neighbours' states, so its weight in the filled states can be too high.", "These states are calculated without spin–orbit coupling, which would split Ba 5p and Po 6p.", "The remaining notes are on the crystal's structure and ground state.", "Nearly all the compounds of Po from which the hull is built are copies of like elements' compounds, so a missing competing phase is likelier than usual.", "Without spin–orbit coupling, the gap in r²SCAN of a compound of Pb, Bi or Po can be far wider than the real one, as it is in PbTe and Bi₂Te₃."], "caution": "Some of these results are doubtful; see the notes after them.", "values": {"filled_shells": {"Ba 5p": {"electrons_per_atom": 5.9, "centre_eV": -10.75, "lower_mark_eV": -10.9, "upper_mark_eV": -10.4}, "Cd 4d": {"electrons_per_atom": 9.9, "centre_eV": -6.32, "lower_mark_eV": -6.8, "upper_mark_eV": -4.2}, "Po 6p": {"electrons_per_atom": 1.3, "centre_eV": -4.41, "lower_mark_eV": -6.4, "upper_mark_eV": -2.4}, "O 2p": {"electrons_per_atom": 5.2, "centre_eV": -1.62, "lower_mark_eV": -5.0, "upper_mark_eV": -0.4}}, "shares_within_0.3_eV_of_the_valence_band_top_percent": {"O 2p": 93, "Cd 4d": 5, "Ba 5d": 1, "the rest": 2}, "shares_within_0.3_eV_of_the_conduction_band_bottom_percent": {"O 2p": 39, "the rest": 60}, "shares_of_the_highest_filled_state_percent": {"O 2p": 85, "Cd 4d": 13, "the rest": 3}, "shares_of_the_lowest_empty_state_percent": {"O 2p": 32, "the rest": 68}}, "structure": {"cell": {"a": 8.54}, "sites": [["Ba", "8c", 0.25, 0.25, 0.25], ["Cd", "4a", 0, 0, 0], ["Po", "4b", 0.5, 0.5, 0.5], ["O", "24e", 0.2614, 0, 0]], "relaxed_in": "r²SCAN", "starting_structure": "a guess, made by putting other elements into another crystal's structure, with its cell estimated from like compounds, by learned potentials and a fit to DFT's volumes"}, "ground_state": {"method": "r²SCAN", "program": "our DFT code", "energy_above_hull_meV_per_atom": 0, "magnetic_order": "none"}, "notes_on_the_results": {"notes": ["The highest energy at which Ba 5p holds most of the states is −10.55 eV, with no empty range between that and the next filled states.", "The rest of the states lies in shells that aren't named, such as most elements' outer s, or in no orbital, as between the atoms. At the conduction-band bottom it is so large that the named shells are a poor description. Most metals' empty p shells aren't projected on, so their neighbours' counts and shares take in part of that weight."]}, "run_times": {"this_property": ["Our DFT code, r²SCAN single point with density of states, 2 runs (10 atoms, 6×6×6 k-mesh, 11×11×11 k-mesh for the density of states): 5 to 9 s each on 16 vCPUs (Intel Xeon).", "Of these, the runs added for the analysis of the shells (methods run: r²SCAN) used 2.4 vCPU-minutes.", "Of these, the runs added for the analysis of the band edges (methods run: r²SCAN) used 80 vCPU-seconds.", "A calculation may also rest on runs that weren't added for it."]}}